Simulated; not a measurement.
{"formula": "Y2BiNpO8", "space_group": "Cmmm", "property": "magnetic ground state among collinear orders", "method": {"name": "r²SCAN", "program": "dft", "known_error": "On compounds of Ce, Yb and the actinides in our tests, it told rightly whether a magnet has a net moment or is an antiferromagnet in 29 of 41, and gave moments to 30 of 43 that have no magnetic order."}, "notes": ["The moments are spins alone, and a site's is that within a sphere whose radius is about 0.4 of its atom's shortest bond.", "A label such as O1 counts that element's sites, in the structure's order.", "The values with spin–orbit coupling rest on a further run, with no atom moved and the spins started along c. All the others leave it out. A small change in an actinide's spin doesn't show that the coupling matters little.", "A partly filled 5f shell has several states in r²SCAN, and a calculation can end in one that is up to 0.1 eV per atom above the lowest, with another gap and another ranking of the magnetic orders.", "The moments on neptunium are the spins alone, without the orbital moment, which opposes the spin and is usually as large or larger. The real moments on neptunium, and their order, may be quite different, or they may vanish.", "The fillings of the 5f orbitals in these states weren't compared, so some of the difference between them may not be a coupling of the spins.", "r²SCAN puts the filled 5f levels of neptunium too high and the empty ones too low, so the real gap may be much wider than r²SCAN's, as it was by 1.5 to 2 eV in our tests of three dioxides."], "caution": "Some of these results are doubtful; see the notes after them.", "values": {"magnetic_order": "antiferromagnetic", "kind_of_order_is_decided_in_this_method": true, "net_moment_μB_per_formula_unit": 0.0, "site_moments_μB": {"Bi": [0.08, -0.08], "Np": [1.09, -1.09], "O1": [0.19, -0.19], "O2": [0.05, -0.05]}, "with_spin_orbit": {"sizes_of_spin_moments_μB": {"Np": 1.0, "O": {"from": 0.01, "to": 0.19}}}, "without_it_on_the_same_k_points": {"sizes_of_spin_moments_μB": {"Np": 1.09, "O": {"from": 0.01, "to": 0.19}}}, "list_of_orders": [{"order": "the ground state's order (spins opposed in half of the Np–Np pairs at 5.03 Å and none at 7.04 Å)", "energy_meV_per_magnetic_atom": -44}, {"order": "spins opposed in none of the Np–Np pairs at 5.03 Å and all at 7.04 Å", "energy_meV_per_magnetic_atom": -4.5}, {"order": "spins opposed in all of the Np–Np pairs at 5.03 Å and all at 7.04 Å", "energy_meV_per_magnetic_atom": -0.6}, {"order": "parallel spins", "energy_meV_per_magnetic_atom": 0}]}, "structure": {"cell": {"a": 6.991, "b": 7.239, "c": 7.031}, "sites": [["Y", "4k", 0, 0, 0.251], ["Bi", "2b", 0.5, 0, 0], ["Np", "2c", 0.5, 0, 0.5], ["O", "4g", 0.1937, 0, 0], ["O", "4h", 0.2096, 0, 0.5], ["O", "8n", 0, 0.3142, 0.269]], "relaxed_in": "r²SCAN", "starting_structure": "a calculated one from the Alexandria database"}, "ground_state": {"method": "r²SCAN", "program": "dft", "energy_above_hull_meV_per_atom": 81}, "notes_on_the_results": {"notes": ["By their coarse meshes of k-points, the list's energies can be several meV off.", "Spins are opposed in half of the Np–Np pairs at 5.03 Å and in all at 6.99 Å. The spins form alternating (110) layers, 5.0 Å apart.", "This is the lowest state found from seven collinear starts. The list's distances and energies, per Np, are from rougher runs with fewer k-points, on one structure close to the final one. With the two compared states relaxed and with the full k-points, this state lies 54 meV per Np below parallel spins. The list leaves out further states, from +0.1 up. In the list, the states at −4.5, −0.6 and 0 are metals."]}}